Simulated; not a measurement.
{"formula": "NiNp3O10", "space_group": "P-1", "property": "relaxed structure and formation energy", "method": {"name": "r²SCAN", "program": "dft", "known_error": "On compounds of Pa to Cm in our tests, with or without rVV10, it missed over 50 measured formation enthalpies by 0.07 to 0.08 eV per atom and 147 volumes by 2.2% on average."}, "notes": ["A learned potential took the relaxation's first steps, and DFT finished it. No distortion of lower symmetry was looked for, except any that an order of spins or orbitals brings, so the crystal may be unstable against one.", "The values with spin–orbit coupling rest on a further run, with no atom moved and the spins started along c. All the others leave it out. With Pa to Cm we haven't tested the coupling's effect on the formation energy against measurement, and it can differ much between functionals and between programs.", "The hull is built from a list of measured and predicted phases of these elements, in the same method. Most of those were relaxed by a learned potential and then loosely by DFT, which in a few left the potential's cell as it was.", "In our tests the cohesive energies of 22 transition metals missed by 0.4 eV per atom on average, and a compound carries its elements' errors in proportion.", "In our tests the cohesive energies of Th to Cm missed by up to 1 eV per atom.", "A label such as Np1 counts that element's sites, in the structure's order.", "Our list of phases has no other structure of this formula, so none was compared.", "A partly filled 5f shell has several states in r²SCAN, and a calculation can end in one that is up to 0.1 eV per atom above the lowest, with another gap and another ranking of the magnetic orders.", "The moments on neptunium are the spins alone, without the orbital moment, which opposes the spin and is usually as large or larger. The real moments on neptunium, and their order, may be quite different, or they may vanish.", "Neptunium has no stable isotope, so this crystal is radioactive.", "Its gap is called direct or indirect in the zone of the magnetic cell, which is twice as large as the crystal's primitive cell and folds its bands. r²SCAN puts the filled 5f levels of neptunium too high and the empty ones too low, so the real gap may be much wider than r²SCAN's, as it was by 1.5 to 2 eV in our tests of three dioxides.", "With spin–orbit coupling a gap in r²SCAN is usually too narrow, so it needn't be nearer the real one than the gap without.", "r²SCAN can choose the wrong magnetic order, or give one to a crystal that really has none."], "values": {"formation_energy_eV_per_atom": -2.737, "energy_above_hull_meV_per_atom": 0, "cohesive_energy_eV_per_atom": 6.03, "band_gap_eV": 1.24, "gap_is_direct": true, "least_direct_gap_eV": 1.24, "density_g_per_cm3": 7.88, "volume_Å3_per_atom": 13.99, "magnetic_order": "antiferromagnetic", "kind_of_order_is_decided_in_this_method": true, "net_moment_μB_per_formula_unit": 0.0, "formation_energy_with_spin_orbit_eV_per_atom": -2.777, "band_gap_with_spin_orbit_eV": 0.89, "dimensions_of_bonding": 3, "is_polar": false, "nearest_neighbours_Å": {"Np–O": 1.82, "Ni–O": 1.97}, "neighbours": {"Ni": "6 O (2 at 1.97, 2 at 2.02 and 2 at 2.09 Å) [NiO₆ octahedron, angles 83 to 97°]", "Np1": "6 O (2 at 1.92, 2 at 1.99 and 2 at 2.30 Å) [NpO₆ octahedron, uneven bonds, angles 83 to 97°]", "Np2": "7 O (2 at 1.82 to 1.85 and 5 at 2.08 to 2.51 Å, the nearest two 176° apart) [distorted NpO₇ pentagonal bipyramid]", "O1": "2 Np at 1.92 and 2.51 Å and 1 Ni at 1.97 Å", "O2": "2 Np at 1.85 and 2.30 Å (167° apart)", "O3": "1 Np at 1.82 Å and 1 Ni at 2.09 Å", "O4": "1 Ni at 2.02 Å and 2 Np at 2.08 and 2.31 Å", "O5": "3 Np (1 at 1.99, 1 at 2.32 and 1 at 2.51 Å)"}, "shortest_distances_of_other_pairs_Å": {"Ni–Np": 3.5, "Np–Np": 3.54}, "lowest_mixture_of_other_formulas": [{"formula": "NpO3", "space_group": "I4/mcm", "share_of_atoms": 0.571, "formation_energy_eV_per_atom": -2.971, "structure_is_by_analogy": true}, {"formula": "NiNpO4", "space_group": "P2_1/c", "share_of_atoms": 0.429, "formation_energy_eV_per_atom": -2.399, "structure_is_from": "Alexandria"}], "energy_above_that_mixture_meV_per_atom": -11}, "structure": {"cell": {"a": 5.441, "b": 5.498, "c": 7.509, "alpha": 71.04, "beta": 70.43, "gamma": 73.04}, "sites": [["Ni", "1a", 0, 0, 0], ["Np", "1b", 0, 0, 0.5], ["Np", "2i", 0.4762, 0.5493, 0.2273], ["O", "2i", 0.0806, 0.9231, 0.2527], ["O", "2i", 0.2274, 0.3374, 0.347], ["O", "2i", 0.2823, 0.2384, 0.8756], ["O", "2i", 0.3069, 0.6942, 0.959], ["O", "2i", 0.323, 0.7182, 0.5273]], "relaxed_in": "r²SCAN", "before_relaxation": {"source": "a guess, made by putting other elements into another crystal's structure, and relaxing or resizing it with learned potentials", "space_group": "P-1", "cell": {"a": 5.462, "b": 5.498, "c": 7.48, "alpha": 70.74, "beta": 70.64, "gamma": 72.96}, "sites": [["Ni", "1a", 0, 0, 0], ["Np", "1b", 0, 0, 0.5], ["Np", "2i", 0.4758, 0.5477, 0.2265], ["O", "2i", 0.0799, 0.918, 0.2538], ["O", "2i", 0.237, 0.3223, 0.3488], ["O", "2i", 0.2873, 0.2337, 0.8745], ["O", "2i", 0.3044, 0.69, 0.9641], ["O", "2i", 0.3165, 0.7098, 0.534]]}}, "notes_on_the_results": {"notes": ["Through its 6 O, Ni shares edges with 2 Np, and corners with 6 Np. Through its 6 O, Np1 shares edges with 2 Np, and corners with 2 Ni and 4 Np (Np–O–Np 138 to 167°). Through its 7 O, Np2 shares edges with 1 Ni and 3 Np, and corners with 2 Ni and 2 Np.", "The formation energy is relative to ferromagnetic fcc Ni, α-Np and O₂ molecules.", "The relaxed crystal is itself among the listed phases, one built by analogy with a form of NiU₃O₁₀."]}, "run_times": {"relaxation_and_ground_state": ["The learned potential PET-OMat, first guess at the structure, which DFT may not use (14 atoms): 12 s on 4 vCPUs (AMD EPYC).", "r²SCAN single point, 42 runs (spin-polarised): from 9 s (14 atoms, 60 k-points, light settings) to 3.2 min (28 atoms, 120 k-points) on 16 vCPUs, summing to 36 min.", "r²SCAN single point (14 atoms, 60 k-points, light settings): 62 s on 4 vCPUs (Intel Xeon).", "r²SCAN relaxation (14 atoms, 60 k-points, spin-polarised, 8 steps): 3.4 min on 16 vCPUs (Intel Xeon).", "r²SCAN single point with band energies, 3 runs (28 atoms, spin-polarised): from 73 s (18 k-points, bands at 12 k-points) to 6.3 min (120 k-points, bands at 112 k-points) on 16 vCPUs (Intel Xeon), summing to 11 min.", "r²SCAN+SOC single point with band energies, 2 runs (28 atoms, 18 k-points): 3.6 min (bands at 12 k-points) and 79 min (with a search for the band edges over many further k-points) on 16 vCPUs.", "Together these used 35 vCPU-hours."]}}